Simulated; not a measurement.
{"formula": "K5(CN2)3", "space_group": "Im-3m", "property": "optical response and colour of a metal", "method": {"name": "r²SCAN", "program": "dft", "known_error": "In our tests on 21 metals, its reflectance near 633 nm missed the measured one by 4 percentage points in the median, but by 19 to 28 in copper, TiN and AuAl₂, and in an earlier test by 38 in VN."}, "notes": ["The spectrum is that of independent particles, without local fields or spin–orbit coupling. The free electrons' damping isn't calculated, but taken as 0.1 eV. The transitions between bands are smeared by 0.1 eV, and their lifetimes, which would smooth peaks and dips, are left out.", "A reflectance is a flat surface's at normal incidence, and the colour is that of its mirror reflection in daylight. They and ε are means over polarisations. The film is free-standing and has that mean ε, and the sunlight is AM1.5G. The sphere is far smaller than the wavelength, and a value for a range is a mean over photon energy.", "These are the figures of the magnetic order that is given, and can change much with that order. The plasma energy and colour can be far off if the moments are false.", "The lowest plasmon is taken as the first energy at which ε₁ rises through zero with an ε₂ under 2, or under 5 if that zero is sharp. The strongest peak of energy loss can lie far higher.", "The remaining notes are on the crystal's structure and ground state.", "Without a U, r²SCAN can turn an insulating salt or complex with moments into a metal."], "caution": "The crystal's structure or ground state is in some doubt; see the notes after the results.", "structure": {"cell": {"a": 7.958}, "sites": [["K", "2a", 0, 0, 0], ["K", "8c", 0.25, 0.25, 0.25], ["C", "6b", 0, 0.5, 0.5], ["N", "12e", 0.3451, 0, 0]], "relaxed_in": "r²SCAN", "starting_structure": "a calculated one from the Materials Project"}, "values": {"unscreened_plasma_energy_of_free_electrons_eV": 0.9, "lowest_plasmon_eV": 0.77, "interband_onset_eV": null, "width_of_clear_window_above_plasmon_eV": 4.83, "reflectance_percent": {"450 nm": 7, "550 nm": 6, "633 nm": 5, "650 nm": 5}, "permittivity_at_633_nm": {"ε1": 2.5, "ε2": 0.01}, "interband_ε2": {"0.5 eV": 0.12, "0.75 eV": 0.0, "1 eV": 0.0, "1.25 eV": 0.0, "1.5 eV": 0.0, "2 eV": 0.0, "3 eV": 0.0, "5 eV": 0.11}, "colour_CIELAB": {"L*": 29, "a*": -1, "b*": -4, "C*": 4}, "sunlight_absorbed_by_an_opaque_piece_percent": 90, "daylight_through_a_10_nm_film_percent": 99, "absorption_of_a_small_sphere_in_water_um2_per_um3": {"400 to 700 nm": 0.04, "700 to 1350 nm": 0.19}, "mean_interband_ε2_from_800_to_2500_nm": 0.01}, "ground_state": {"method": "r²SCAN", "program": "dft", "energy_above_hull_meV_per_atom": 67, "magnetic_order": "ferromagnetic", "kind_of_order_is_decided_in_this_method": false}, "notes_on_the_results": {"notes": ["With the transitions between bands, the lowest plasmon lies at 0.77 eV, where the mean ε₁ rises through zero and ε₂, with the free electrons' part, is 0.18.", "Up to 8 eV, the mean ε₂ of the transitions between bands has local peaks of 0.95 at 4.2 eV and 4.9 at 6.2 eV. It is already over 1 at 0.3 eV, the lowest energy that is looked at, so no onset is given. But it falls under 1 higher up. Counting only energies below 5 eV, it stays there longest from 0.40 eV, and that stretch ends at 5.60 eV. It stays under 1 from the plasmon up to 5.60 eV, which is a clear window of 4.83 eV.", "Between 0.5 and 5 eV, a small sphere of it in water absorbs with its most prominent peak at 0.53 eV, where its cross-section for each volume is 98 μm² per μm³ and ε is −3.5 + 0.58i. The sphere's plasmon needs ε₁ near −3.5 and a small ε₂.", "The remaining notes are on the crystal's structure and ground state.", "The magnetic order is undecided, since no order with opposed spins was tried. DFT often gives a metal weak moments that the real one lacks, so this one's may not be real."]}, "run_times": {"this_property": ["r²SCAN single point with independent-particle optics (14 atoms, 7×7×7 k-mesh, 74 empty bands, spin-polarised): 12 min on 4 vCPUs (AMD EPYC)."]}}